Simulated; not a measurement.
{"formula": "GdSF", "space_group": "P4/nmm", "property": "altermagnetism and spin splitting", "method": {"name": "r²SCAN", "program": "dft", "known_error": "Its classing of a given order agreed with a second analysis for all 137 antiferromagnets in our tests, so it is as sure as the calculated order and structure."}, "notes": ["These values belong to the calculated collinear order, which may well not be the real one, and another order would have others.", "In the calculated order, spins are opposed in half of the Gd–Gd pairs at 3.84 Å and in half at 4.15 Å. The real crystal's pattern can be another.", "The remaining notes are on the crystal's structure and ground state.", "The gap in r²SCAN is typically 20 to 30% too narrow, by our tests.", "r²SCAN can choose the wrong magnetic order, or give one to a crystal that really has none."], "values": {"is_altermagnet": false, "largest_spin_moment_within_a_sphere_μB": 6.92}, "structure": {"origin_choice": 2, "cell": {"a": 3.836, "c": 6.859}, "sites": [["Gd", "2c", 0.25, 0.25, 0.2287], ["S", "2c", 0.25, 0.25, 0.6465], ["F", "2a", 0.75, 0.25, 0]], "relaxed_in": "r²SCAN", "starting_structure": "a measured one from the Crystallography Open Database"}, "ground_state": {"method": "r²SCAN", "program": "dft", "energy_above_hull_meV_per_atom": 0, "magnetic_order": "antiferromagnetic"}, "notes_on_the_results": {"notes": ["It isn't an altermagnet, since a translation takes one spin's atoms to the other's, which makes the two spins' bands the same at every k-point. None of the orders that were searched is one."]}}